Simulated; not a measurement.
{"formula": "Rb8As2Te", "space_group": "Immm", "property": "electric field gradients and quadrupole couplings", "method": {"name": "r²SCAN+rVV10", "program": "dft", "known_error": "In our tests on 74 crystals, 83 quadrupole couplings of various elements lay typically 10% from the measured ones, and within 25% four times in five, though small ones can be far off."}, "notes": ["The gradients are for atoms at rest. Vzz is the tensor's principal value of largest size. A coupling is the size of eQVzz/h, for the isotope's tabulated quadrupole moment Q (Stone, IAEA, INDC(NDS)-0833, 2021). A site's number counts its element's sites in the structure's order.", "Spin–orbit coupling is left out, which can move the gradients at and beside Te. In our tests it moved some heavy elements' by next to nothing, and Bi's in Bi₂Se₃ by over half.", "The remaining notes are on the crystal's structure and ground state.", "Without spin–orbit coupling, a narrow gap in r²SCAN+rVV10 of a compound of Sb, Te, Hg or Tl can be too wide as well as too narrow."], "caution": "Some of these results are doubtful; see the notes after them.", "structure": {"cell": {"a": 5.766, "b": 8.744, "c": 17.496}, "sites": [["Rb", "4g", 0, 0.2935, 0], ["Rb", "4i", 0, 0, 0.1699], ["Rb", "8l", 0, 0.2268, 0.3407], ["As", "4j", 0.5, 0, 0.318], ["Te", "2b", 0, 0.5, 0.5]], "relaxed_in": "r²SCAN+rVV10", "starting_structure": "a calculated one from the Alexandria database"}, "values": {"sites": {"Rb1": {"Vzz_1e21_V_per_m2": -3.59, "asymmetry": 0.38, "isotope": "87Rb", "quadrupole_coupling_size_MHz": 11.6, "highest_NQR_line_MHz": 5.94}, "Rb2": {"Vzz_1e21_V_per_m2": 2.6, "asymmetry": 0.93, "isotope": "87Rb", "quadrupole_coupling_size_MHz": 8.4, "highest_NQR_line_MHz": 4.77}, "Rb3": {"Vzz_1e21_V_per_m2": 2.75, "asymmetry": 0.03, "isotope": "87Rb", "quadrupole_coupling_size_MHz": 8.88, "highest_NQR_line_MHz": 4.44}, "As": {"Vzz_1e21_V_per_m2": -4.0, "asymmetry": 0.06, "Vzz_axis": "along a", "isotope": "75As", "quadrupole_coupling_size_MHz": 30.0, "highest_NQR_line_MHz": 15.0}, "Te": {"Vzz_1e21_V_per_m2": 7.04, "asymmetry": 0.26}}}, "ground_state": {"method": "r²SCAN+rVV10", "program": "dft", "energy_above_hull_meV_per_atom": 0, "magnetic_order": "none"}, "notes_on_the_results": {"notes": ["By Löwdin's projections, As's p orbital along the axis of Vzz holds 1.62 electrons, and the two across it 1.59 each on average. These counts move charge from anions to cations, so they compare only between sites with like neighbours, and to about 0.03 electron. In our tests an imbalance of under 0.2 electron followed the gradient poorly.", "Where the asymmetry is near 1, Vzz's sign and axis say little."]}, "run_times": {"this_property": ["r²SCAN+rVV10 single point with electric field gradients (11 atoms, 120 k-points): 44 s on 4 vCPUs (Intel Xeon).", "r²SCAN+rVV10 single point (11 atoms, 120 k-points): 47 s on 4 vCPUs (Intel Xeon).", "Together these used 6.1 vCPU-minutes."]}}